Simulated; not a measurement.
{"property": "hyperfine couplings of a paramagnetic defect, as ESR and ENDOR would see them", "host": "3C-SiC", "formula": "SiC", "defect": "O on a site of C next to a vacancy of Si", "symbol": "O_C–v_Si", "charge": 1, "spin_S": "3/2", "method": "Every coupling is calculated by DFT, and not measured, in the plane-wave PAW program VASP 6.6.1 (a patched build), with the tensors as in Szász, Hornos, Marsman and Gali (Phys. Rev. B 88, 075202). Each is under its method's name: the screened hybrid HSE06; DD-PBE0, an unscreened hybrid with a share of 1/ε∞ = 0.153 of exact exchange (with ε∞ from r²SCAN in our DFT code); the meta-GGA r²SCAN; or the GGA PBEsol. With less exact exchange a trapped carrier tends to spread further. The cell has 216 sites, on r²SCAN's lattice from our DFT code, with the Γ point alone, a cutoff of 400 eV and the PAW files C, O and Si_GW. The starting structure and the spin came from an earlier search over sites, shapes and spins, in r²SCAN and HSE06 in our DFT code. HSE06 relaxed it at that spin, aiming at forces under 0.05 eV/Å. Each method was then made self-consistent at that one structure and spin, from HSE06's orbitals. The contact term includes VASP's perturbative term for the core's polarisation at C and O, which VASP finds with a GGA's potential in every method. It leaves out the frozen core's polarisation at Si. The calculation is scalar-relativistic, with no spin–orbit coupling, and so has no g shift and no orbital term. It has no vibrations either. Nuclear spins, moments and abundances are from EasySpin's table, after Stone (IAEA INDC(NDS)-0658 and 0650).", "lab_check": "For nuclei other than transition-metal guests' own, the method passed its check against 73 measured couplings of 45 centres: HSE06's median error in a coupling's size was 7%, with 65 within 30%. DD-PBE0's was 7%, r²SCAN's 10% and PBEsol's 19%. HSE06's median error in 16 measured quadrupole couplings' sizes was 8%, and 58 of 71 centres had the point group of their source's model. Signs weren't checked, and many of the measured values were read from abstracts or from others' tables. Another 8 measured centres have no finished calculation.", "known_error": "In tests in HSE06 on a few centres, the largest coupling of the atom with the most spin changed by up to 7% in a cell twice as large (5 centres, in SiC, AlN, Si₃N₄ and HfO₂), by up to 3% with a higher cutoff and finer grids (9 centres), and by under 1% when relaxed further (10). In the first two of those tests, weaker couplings changed by up to 11% and 6%. All of those were at the Γ point. For five more centres in smaller cells of InGaZnO₄, In₂O₃ and ZnO, three of them at a mean-value point, the higher cutoff and finer grids changed none by over 4%. In narrower gaps the spin reaches further, and the errors are larger: for Se⁺ in Si, in PBEsol, 512 sites on a mesh changed the nearest Si's coupling by about 20%, and a weaker one by over a factor of two. Each PAW file was tested on a few small radicals or free ions, against all-electron X2C in PySCF in the same functional, with the coupling's operator by our own code. Each isotope below has VASP's error in a for the worst test with s-like spin, and for the worst with pure p or d spin, whose a comes from polarisation alone, where there was such a test. Those errors are percentages of the all-electron HSE06 value, and a positive one lies on the side away from zero. With p or d spin, much of r²SCAN's and PBEsol's difference from HSE06 in a is this error in the core's treatment, so b and the atoms' spins compare the functionals more fairly. The field gradients weren't tested in that way. Quadrupole couplings of B, Zn, Ga, Ge and In may be somewhat off. Searching 61 defects again, with three times the random moves, found a lower state at 7 of their 183 stable charges (4%).", "definitions": "Couplings are for H = S·A·I, with the state's whole spin S, and include the sign of the isotope's magnetic moment. The isotropic part a is the contact term. The axial part b is half of the dipolar principal value of largest size, so an axial tensor has a + 2b along its axis and a − b across it. At g = 2, 28.0 MHz splits a line by 1 mT. Vzz is the electric field gradient's principal value of largest size, and η is |Vxx − Vyy|/|Vzz|. In the methods other than HSE06, b and Vzz are from the principal values whose axes lie nearest to HSE06's. An atom's spin is the net spin, in electrons, of all the space that is nearer to it than to any other atom, so a vacancy's is shared among its neighbours. The parts by angular momentum are those within its PAW sphere, which misses much of a diffuse orbital and can take in some of a neighbour's. Places are in Å from the defect's middle. They and the axes are in the Cartesian frame of the primitive cell below. A small v is a vacancy.", "notes": ["The search's lowest state has opposed spins, whose couplings one determinant can't give, so the state with those spins parallel is given by our choice.", "Another state, with Sz = 1/2, was relaxed too, and in HSE06 lies 0.22 eV below this one, so this isn't HSE06's ground state. That one has opposed spins, and so is a mixture of spin states, whose own energies usually lie further apart.", "No mesh was run in this host to show the one k-point's error. In most centres in 4H-SiC a mesh moves some shell's coupling by over a tenth in PBEsol, so some here are probably as rough."], "structure_in_HSE06": {"in_words": "One O lies on a 4-fold site of C, with 3 Si at 1.84 to 1.85 Å.", "atoms_as_element_x_y_z_spin": ["O 0.63 0.63 0.63 0.02", "Si 1.59 -0.62 1.59 0.00", "Si -0.62 1.59 1.59 0.00", "Si 1.59 1.59 -0.62 0.00", "C 0.59 -1.85 -1.85 0.77", "C -1.85 0.59 -1.85 0.77", "C -1.85 -1.85 0.59 0.77"]}, "spin_on_all_atoms_by_element": {"HSE06": {"C": 2.82, "O": 0.02, "Si": 0.16}, "DD-PBE0": {"C": 2.8, "O": 0.02, "Si": 0.18}, "r²SCAN": {"C": 2.85, "O": 0.02, "Si": 0.13}, "PBEsol": {"C": 2.74, "O": 0.03, "Si": 0.23}}, "isotopes": {"¹⁷O": {"I": "5/2", "γ/2π_MHz/T": -5.774, "Q_barn": -0.0256, "natural_abundance_percent": 0.038, "tests_on_radicals": {"with s-like spin": {"all_electron_a_in_HSE06_MHz": -275, "VASP's_error_percent": {"HSE06": 3, "r²SCAN": 15, "PBEsol": 6}}, "with pure p spin": {"all_electron_a_in_HSE06_MHz": -58.8, "VASP's_error_percent": {"HSE06": 5, "r²SCAN": 69, "PBEsol": 19}}, "VASP's_error_in_b_in_HSE06_percent": 2}}, "¹³C": {"I": "1/2", "γ/2π_MHz/T": 10.708, "natural_abundance_percent": 1.07, "tests_on_radicals": {"with s-like spin": {"all_electron_a_in_HSE06_MHz": 288, "VASP's_error_percent": {"HSE06": 1, "r²SCAN": 9, "PBEsol": 5}}, "with pure p spin": {"all_electron_a_in_HSE06_MHz": 83.2, "VASP's_error_percent": {"HSE06": 5, "r²SCAN": 40, "PBEsol": 19}}, "VASP's_error_in_b_in_HSE06_percent": 3}}, "²⁹Si": {"I": "1/2", "γ/2π_MHz/T": -8.465, "natural_abundance_percent": 4.6832, "tests_on_radicals": {"with s-like spin": {"all_electron_a_in_HSE06_MHz": -416, "VASP's_error_percent": {"HSE06": 1, "r²SCAN": -5, "PBEsol": 2}}, "with pure p spin": {"all_electron_a_in_HSE06_MHz": -145, "VASP's_error_percent": {"HSE06": 3, "r²SCAN": -15, "PBEsol": 8}}, "VASP's_error_in_b_in_HSE06_percent": -1}}}, "about_the_shells": "No symmetry was imposed on the runs. The approximate point group has those of the crystal's operations that keep the nearby atoms within 0.07 Å (0.2 Å in a flexible network, if its bonds match), and the main spins and their couplings within 15%, in HSE06 or on a mesh if one was run. Spins and tensors are averaged over it, since the supercell and its k-point often have less symmetry than the defect. Where they split like nuclei by more than that, the group found is too low. A shell is the nuclei of one element that lie about as far from the defect's middle and whose principal values match within about 5% of the largest, by symmetry or by chance. Its values are their mean, and its place, neighbours and axis are those of one of them. Only the defect's own atoms, those with the most spin and the most strongly coupled are given, and none that lies nearly as close to the defect's image in the next cell. The values are for one frozen structure, whose spin can be gathered on fewer atoms than ESR finds. A real centre that hops or tunnels between like distortions shows their average, and one on another of the host's sites may differ.", "approximate_point_group": "C3v", "shells": [{"nucleus": "¹⁷O", "count": 1, "role": "the defect's own", "place_Å": "0.63 0.63 0.63", "from_the_nearest_atom_with_the_most_spin_Å": 3.5, "neighbours": "3 Si at 1.84 to 1.85 Å", "spin_on_each_atom": {"HSE06": 0.023, "DD-PBE0": 0.024, "r²SCAN": 0.024, "PBEsol": 0.028}, "spin_in_its_sphere_in_HSE06": {"s": 0.001, "p": 0.01}, "isotropic_a_MHz": {"DD-PBE0": -1.98, "r²SCAN": -2.35}, "core's_part_of_a_in_HSE06_MHz": 0.59, "axial_b_MHz": {"HSE06": -0.71, "DD-PBE0": -0.76, "r²SCAN": -0.87, "PBEsol": -0.92}, "principal_values_in_HSE06_MHz": [-3.5, -1.37, -1.37], "axis_of_b_in_HSE06": "0.58 0.58 0.58", "quadrupole_coupling_eQVzz/h_MHz": {"HSE06": 6.55, "DD-PBE0": 6.46, "r²SCAN": 6.36, "PBEsol": 6.16}, "η_in_HSE06": 0.0}, {"nucleus": "¹³C", "count": 3, "role": "the one with the most spin in HSE06", "place_Å": "-1.85 -1.85 0.59", "neighbours": "3 Si at 1.84 to 1.85 Å", "spin_on_each_atom": {"HSE06": 0.771, "DD-PBE0": 0.752, "r²SCAN": 0.763, "PBEsol": 0.684}, "spin_in_its_sphere_in_HSE06": {"s": 0.027, "p": 0.365}, "isotropic_a_MHz": {"DD-PBE0": 32.3, "r²SCAN": 52.4}, "core's_part_of_a_in_HSE06_MHz": -24.6, "axial_b_MHz": {"HSE06": 21.5, "DD-PBE0": 21.1, "r²SCAN": 21.8, "PBEsol": 18.9}, "principal_values_in_HSE06_MHz": [77.8, 13.5, 13.3], "axis_of_b_in_HSE06": "0.58 0.58 -0.58"}, {"nucleus": "²⁹Si", "count": 6, "place_Å": "-2.82 -0.62 1.55", "from_the_nearest_atom_with_the_most_spin_Å": 1.84, "neighbours": "4 C at 1.84 to 1.89 Å", "spin_on_each_atom": {"HSE06": 0.011, "DD-PBE0": 0.012, "r²SCAN": 0.007, "PBEsol": 0.016}, "spin_in_its_sphere_in_HSE06": {"s": -0.004, "p": -0.009, "d": 0.012}, "isotropic_a_MHz": {"DD-PBE0": 10.1}, "axial_b_MHz": {"HSE06": 0.21, "DD-PBE0": 0.18, "r²SCAN": 0.18, "PBEsol": 0.1}, "principal_values_in_HSE06_MHz": [11.4, 10.9, 10.7], "axis_of_b_in_HSE06": "0.74 0.49 -0.47"}, {"nucleus": "²⁹Si", "count": 3, "place_Å": "-2.82 -0.65 -2.82", "from_the_nearest_atom_with_the_most_spin_Å": 1.85, "neighbours": "4 C at 1.85 to 1.89 Å", "spin_on_each_atom": {"HSE06": 0.009, "DD-PBE0": 0.011, "r²SCAN": 0.006, "PBEsol": 0.014}, "spin_in_its_sphere_in_HSE06": {"s": -0.004, "p": -0.009, "d": 0.012}, "isotropic_a_MHz": {"DD-PBE0": 10.3, "r²SCAN": 11.2}, "axial_b_MHz": {"HSE06": 0.12, "DD-PBE0": 0.11, "r²SCAN": 0.11, "PBEsol": 0.07}, "principal_values_in_HSE06_MHz": [11.3, 10.9], "axis_of_b_in_HSE06": "-0.54 0.64 -0.54"}, {"nucleus": "¹³C", "count": 3, "place_Å": "0.46 -3.91 -3.91", "from_the_nearest_atom_with_the_most_spin_Å": 2.91, "neighbours": "4 Si at 1.88 to 1.89 Å", "spin_on_each_atom": {"HSE06": 0.043, "DD-PBE0": 0.046, "r²SCAN": 0.047, "PBEsol": 0.053}, "spin_in_its_sphere_in_HSE06": {"s": 0.003, "p": 0.024}, "isotropic_a_MHz": {"DD-PBE0": 5.7, "r²SCAN": 6.92}, "core's_part_of_a_in_HSE06_MHz": -1.58, "axial_b_MHz": {"HSE06": 1.64, "DD-PBE0": 1.72, "r²SCAN": 1.79, "PBEsol": 1.91}, "principal_values_in_HSE06_MHz": [9.3, 4.39, 4.35], "axis_of_b_in_HSE06": "-0.27 0.68 0.68"}, {"nucleus": "¹³C", "count": 6, "place_Å": "-3.90 2.65 -1.71", "from_the_nearest_atom_with_the_most_spin_Å": 2.92, "neighbours": "4 Si at 1.88 to 1.89 Å", "spin_on_each_atom": {"HSE06": 0.042, "DD-PBE0": 0.043, "r²SCAN": 0.044, "PBEsol": 0.048}, "spin_in_its_sphere_in_HSE06": {"s": 0.003, "p": 0.023}, "isotropic_a_MHz": {"DD-PBE0": 5.65, "r²SCAN": 6.82}, "core's_part_of_a_in_HSE06_MHz": -1.51, "axial_b_MHz": {"HSE06": 1.57, "DD-PBE0": 1.63, "r²SCAN": 1.69, "PBEsol": 1.73}, "principal_values_in_HSE06_MHz": [9.1, 4.41, 4.36], "axis_of_b_in_HSE06": "-0.67 0.69 -0.27"}, {"nucleus": "²⁹Si", "count": 6, "place_Å": "3.74 -4.99 -0.63", "from_the_nearest_atom_with_the_most_spin_Å": 4.61, "neighbours": "4 C at 1.88 to 1.89 Å", "spin_on_each_atom": {"HSE06": 0.007, "DD-PBE0": 0.007, "r²SCAN": 0.007, "PBEsol": 0.008}, "spin_in_its_sphere_in_HSE06": {"s": 0.001, "p": 0.003, "d": 0.001}, "isotropic_a_MHz": {"DD-PBE0": -2.2, "r²SCAN": -2.45}, "axial_b_MHz": {"HSE06": -0.44, "DD-PBE0": -0.45, "r²SCAN": -0.47, "PBEsol": -0.47}, "principal_values_in_HSE06_MHz": [-3.05, -1.76, -1.7], "axis_of_b_in_HSE06": "0.57 -0.54 0.62"}, {"nucleus": "²⁹Si", "count": 3, "place_Å": "-4.99 -4.99 -0.63", "from_the_nearest_atom_with_the_most_spin_Å": 4.6, "neighbours": "4 C at 1.88 to 1.89 Å", "spin_on_each_atom": {"HSE06": 0.007, "DD-PBE0": 0.007, "r²SCAN": 0.007, "PBEsol": 0.008}, "spin_in_its_sphere_in_HSE06": {"s": 0.001, "p": 0.003, "d": 0.001}, "isotropic_a_MHz": {"DD-PBE0": -2.05, "r²SCAN": -2.26}, "axial_b_MHz": {"HSE06": -0.46, "DD-PBE0": -0.48, "r²SCAN": -0.5, "PBEsol": -0.54}, "principal_values_in_HSE06_MHz": [-2.94, -1.61, -1.54], "axis_of_b_in_HSE06": "0.56 0.56 0.61"}], "zero_field_splitting": {"about": "It's for H = D(Sz² − S(S+1)/3) + E(Sx² − Sy²), and has only the electrons' magnetic dipole interaction, in one spin-polarised determinant. That leaves out spin–orbit coupling, which matters beside heavier atoms, or where two spins share one atom or a diatomic. It isn't corrected for spin contamination, which can change it by tens of per cent. A D or an E under about 150 MHz can be wholly the supercell's, and where E is near D/3, D's sign means little. Unless symmetry makes it zero, a small E beside a large D is rough, and is given only as a bound. It missed its check against 8 measured centres in diamond, SiC and h-BN: HSE06's median error in D's size was 42%, with 6 too large, and PBEsol's was 23%.", "D_MHz": {"HSE06": 1432, "DD-PBE0": 1353, "r²SCAN": 1476, "PBEsol": 1122}, "size_of_E_MHz": {"HSE06": 0, "DD-PBE0": 0, "r²SCAN": 0, "PBEsol": 0}, "axis_in_HSE06": "0.58 0.58 0.58"}, "agreement_between_methods": {"about": "Each is against HSE06. The overlap is 1 − Σ|s − s′|/Σ(|s| + |s′|) over all atoms, and is 1 where their spins are the same. The counts and the mean are over the shells above that have a principal value of 5 MHz or more in HSE06, and the mean is of the changes' sizes, in the principal value whose axis lies nearest to that of HSE06's largest.", "DD-PBE0": {"overlap_of_the_atoms'_spins": 0.98, "shells_with_the_same_sign_of_a": "5 of 5", "same_strongest_shell": true, "mean_change_in_the_largest_principal_value_percent": 5}, "r²SCAN": {"overlap_of_the_atoms'_spins": 0.98, "shells_with_the_same_sign_of_a": "5 of 5", "same_strongest_shell": true, "mean_change_in_the_largest_principal_value_percent": 10}, "PBEsol": {"overlap_of_the_atoms'_spins": 0.91, "shells_with_the_same_sign_of_a": "5 of 5", "same_strongest_shell": true, "mean_change_in_the_largest_principal_value_percent": 15}}, "host_crystal": {"space_group": "F-43m", "primitive_cell_Å": ["2.1783 -2.1783 0.0000", "-2.1783 0.0000 -2.1783", "2.1783 2.1783 0.0000"], "supercell_matrix": [[-3, 0, 3], [-3, 0, -3], [-3, -6, -3]], "nearest_image_Å": 13.1}, "run_times": ["a rough start in PBEsol or PBEsol+U, an HSE06 relaxation, and the couplings in HSE06 and then in the three other methods, in VASP (215 atoms): 4,805 s on 16 vCPUs (AMD EPYC).", "a rough start in PBEsol or PBEsol+U and an HSE06 relaxation of the other state, in VASP (215 atoms): 1,607 s on 16 vCPUs (AMD EPYC)."]}